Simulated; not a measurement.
{"formula": "Cr8O21", "space_group": "P-1", "property": "altermagnetism and spin splitting", "method": {"name": "r²SCAN+U (U = 1 eV on Cr)", "program": "dft", "known_error": "Its classing of a given order agreed with a second analysis for all 137 antiferromagnets in our tests, so it is as sure as the calculated order and structure."}, "notes": ["The remaining notes are on the crystal's structure and ground state.", "In our tests on oxides, the gap in r²SCAN with a U missed measured ones by 0.5 eV on average, and was about as often too wide as too narrow.", "r²SCAN+U can choose the wrong magnetic order, or give one to a crystal that really has none."], "values": {"is_altermagnet": false, "largest_spin_moment_within_a_sphere_μB": 2.27}, "structure": {"cell": {"a": 5.34, "b": 6.605, "c": 12.253, "alpha": 74.74, "beta": 89.09, "gamma": 77.04}, "sites": [["Cr", "2i", 0.1334, 0.3858, 0.2448], ["Cr", "2i", 0.2061, 0.1661, 0.601], ["Cr", "2i", 0.2361, 0.7629, 0.0248], ["Cr", "2i", 0.3663, 0.6379, 0.5759], ["O", "1a", 0, 0, 0], ["O", "2i", 0.0616, 0.7265, 0.4768], ["O", "2i", 0.1541, 0.5829, 0.7034], ["O", "2i", 0.1148, 0.5506, 0.1061], ["O", "2i", 0.1481, 0.1435, 0.7285], ["O", "2i", 0.2369, 0.145, 0.2453], ["O", "2i", 0.336, 0.9309, 0.5793], ["O", "2i", 0.3176, 0.7119, 0.9097], ["O", "2i", 0.328, 0.453, 0.3241], ["O", "2i", 0.4147, 0.3396, 0.5582], ["O", "2i", 0.4772, 0.7849, 0.0874]], "relaxed_in": "r²SCAN+U (U = 1 eV on Cr)", "starting_structure": "a calculated one from the Materials Project"}, "ground_state": {"method": "r²SCAN+U", "program": "dft", "energy_above_hull_meV_per_atom": 38, "magnetic_order": "antiferromagnetic"}, "notes_on_the_results": {"notes": ["In the calculated order, spins are parallel out to 5.17 Å, and opposed in all of the Cr4–Cr4 pairs at 5.22 Å and in all at 5.34 Å. An element's sites are numbered as they come in the structure. The real crystal's pattern can be another.", "It isn't an altermagnet, since a translation takes one spin's atoms to the other's, which makes the two spins' bands the same at every k-point. None of the orders that were searched is one."]}}